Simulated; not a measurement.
{"material": "Fe(110) on HfO₂(100) (polar orthorhombic hafnia structure)", "family": "metal films on oxides and halides", "design": {"metal": "Fe(110)", "substrate": "o-HfO2(100)"}, "interface": "Fe(110) on HfO₂(100) (polar orthorhombic hafnia structure)", "metal_structure": "bcc", "model": "A clean film on a clean face, at 0 K. It is strained to a common cell with at least six of its atoms to a layer, and never to a smaller one or a multiple of that, even where the two lattices match, so it usually meets the face at many different sites. The work of adhesion is the work to part them, or twice the metal's surface energy if that is less. The contact angle follows from it by the Young–Dupré equation.", "method": "r²SCAN+rVV10 with PAW at 450 eV, in the DFT code. The learned potential PET-MAD searched for the face's reconstruction and the film's placing, and DFT relaxed the lowest that it found, with the ceramic's lower half held and the film's outer layers rigid. There is no dipole correction. Each material's crystal and surface energy, and an insulator's band edges, were calculated once beforehand, and aren't among this design's timed runs.", "check_against_measurements": {"summary": "The work of adhesion was compared with published wetting, mostly read at second hand (Harding 1970, Ogino 1973, Li 1992, Gladkikh 2015, and others). Nearly all is of liquid drops, whose works were divided by 0.78, the median ratio of the liquids' measured tensions to the calculated surface energies. On 46 pairs, changes were 0.73 J/m² off, against 0.84 for predicting none, but changes of substrate alone were no better than predicting none, and Fe, Co and Ni on silica came out about 1 J/m² too low. So the least change is supported only for a change of metal. A single contact angle, fitted to all pairs, does better, at 0.60. Pairs that reacted in the laboratory were left out, though some are allowed here, such as Ti on MgO. The angle was not scored, and the height and the barrier are unchecked. Three pairs that were found later, on Y₂O₃ and BaTiO₃, were missed by 0.4 to 0.6 J/m², and leave those figures nearly as they are. Only 16 of the listed crystals were compared, so the rest are unchecked, as are films of Sb, Bi and compounds.", "properties": {"work of adhesion": {"bar": "missed, with an error in a change of 0.73 J/m² where at most 0.45 was allowed, and 73% of signs right where 80% were needed", "least_change_taken_as_resolved": "0.8 J/m²"}}, "failed": {"a work of adhesion's change between two substrates": "an error in a change of 0.68 J/m², against a bar of 0.45 and 0.60 for predicting no change"}}, "warnings": ["PET-MAD has no spin and distorts iron films, so this placing is little better than random. A defect left in the film can lower the work by about 0.25 J/m².", "The pair was screened for reactions by a potential with no spin, which can miss this metal's."], "work_of_adhesion_J_per_m2": 1.87, "work_to_part_J_per_m2": 1.87, "work_to_part_before_sides_relax_J_per_m2": 2.37, "work_to_part_by_PET_MAD_J_per_m2": 1.9, "given_back_as_sides_relax_J_per_m2": {"film": 0.08, "ceramic": 0.43}, "contact_angle_degrees": 110, "metal_surface_energy_J_per_m2": 2.84, "ceramic_surface_energy_mean_of_both_faces_J_per_m2": 1.98, "first_layer_above_highest_ceramic_atom_angstrom": 1.48, "first_layer_to_nearest_ceramic_atom": {"Fe–O": {"least_angstrom": 1.93, "mean_angstrom": 2.21, "film_atoms": 9, "film_atoms_near_the_least": 7, "near_means_within_angstrom": 0.35}, "Fe–Hf": {"least_angstrom": 2.74, "mean_angstrom": 2.99, "film_atoms": 9, "film_atoms_near_the_least": 5, "near_means_within_angstrom": 0.35}}, "in_the_top_angstrom_of_a_cell_of_the_bare_face": "2 O and 1 Hf", "area_angstrom2": 50.6, "film_principal_strains": [0.0177, -0.0407], "angle_as_laid_between_film_shortest_in_plane_bond_and_face_shortest_repeat_degrees": 26.4, "k_mesh": [4, 4, 1], "electron_barrier_with_HSE06_edges_eV": 1.89, "ceramic_HSE06_gap_on_its_mesh_eV": 6.14, "barrier_range_over_the_middle_atoms_eV": 0.3, "barrier_definition": "The bulk's HSE06 conduction edge, lined up on the electrostatic potential at the slab's middle atoms, less the slab's r²SCAN+rVV10 Fermi level. The range is the span of those atoms' line-ups. That span is between single sites of a thin, relaxed slab, and isn't the mean's error. In 173 test designs the innermost atoms alone moved the mean by at most about 0.25 eV.", "bulk_HSE06_and_r2SCAN_edges_seconds_on_16_CPUs": 103, "crystals": ["HfO₂ is indexed in Pca21, with a = 5.230 Å, b = 5.018 Å, c = 5.045 Å, as DFT relaxed it. It started from the Materials Project's entry mp-685097, which PET-MAD relaxed first."], "structure_relaxed_by_PET_MAD": {"cell_angstrom": [[5.018, 5.045, 0.0], [-5.018, 5.045, 0.0], [0.0, 0.0, 28.133]], "elements": ["O", "O", "O", "O", "Hf", "Hf", "Hf", "Hf", "O", "O", "O", "O", "O", "O", "O", "O", "Hf", "Hf", "Hf", "Hf", "O", "O", "O", "O", "O", "O", "O", "O", "Hf", "Hf", "Hf", "Hf", "O", "O", "O", "O", "O", "O", "O", "O", "Hf", "Hf", "Hf", "Hf", "O", "O", "O", "O", "Fe", "Fe", "Fe", "Fe", "Fe", "Fe", "Fe", "Fe", "Fe", "Fe", "Fe", "Fe", "Fe", "Fe", "Fe", "Fe", "Fe", "Fe", "Fe", "Fe", "Fe", "Fe", "Fe", "Fe", "Fe", "Fe", "Fe", "Fe", "Fe", "Fe", "Fe", "Fe", "Fe", "Fe", "Fe", "Fe"], "positions_angstrom": [[0.029, 6.309, 5.5], [0.029, 1.264, 5.5], [2.472, 3.974, 5.725], [-2.546, 3.974, 5.725], [1.206, 2.541, 6.446], [1.206, 7.586, 6.446], [3.811, 5.145, 6.627], [-1.207, 5.145, 6.627], [-2.273, 6.712, 7.285], [2.745, 6.712, 7.285], [0.121, 3.818, 7.59], [0.121, 8.863, 7.59], [0.131, 1.307, 8.073], [0.131, 6.352, 8.073], [2.789, 4.288, 8.456], [-2.229, 4.288, 8.456], [-1.204, 7.609, 9.026], [-1.204, 2.564, 9.026], [1.154, 5.08, 9.335], [-3.864, 5.08, 9.335], [-2.871, 6.874, 9.875], [2.147, 6.874, 9.875], [-0.204, 8.826, 10.414], [-0.204, 3.781, 10.414], [-0.204, 6.303, 10.576], [-0.204, 1.258, 10.576], [2.158, 4.325, 11.132], [-2.855, 4.313, 11.121], [1.148, 2.54, 11.616], [1.158, 7.58, 11.612], [3.834, 5.066, 11.935], [-1.187, 5.077, 11.939], [-2.237, 6.813, 12.58], [2.751, 6.772, 12.61], [0.132, 3.812, 12.944], [0.13, 8.826, 12.946], [0.132, 1.277, 13.29], [0.133, 6.315, 13.377], [2.866, 4.286, 13.793], [-2.196, 4.243, 13.716], [-1.208, 7.609, 14.319], [-1.209, 2.578, 14.285], [1.203, 5.022, 14.559], [-3.862, 5.009, 14.477], [-2.649, 6.492, 15.247], [2.367, 6.622, 15.432], [0.214, 8.553, 15.507], [0.431, 3.306, 15.341], [2.217, 8.234, 16.943], [1.422, 5.872, 17.046], [4.581, 9.005, 16.894], [0.477, 9.874, 16.991], [-0.323, 7.545, 17.106], [3.059, 10.625, 16.807], [3.818, 6.487, 16.92], [-2.073, 9.132, 17.258], [1.296, 12.324, 16.718], [3.635, 8.023, 18.745], [2.796, 5.752, 18.868], [1.17, 3.705, 18.642], [2.042, 9.753, 18.728], [1.172, 7.468, 18.844], [-0.4, 5.551, 18.628], [0.359, 11.442, 18.713], [-0.563, 9.106, 18.881], [-2.175, 7.102, 18.595], [2.257, 8.369, 20.614], [1.142, 6.127, 20.614], [5.045, 8.93, 20.614], [0.584, 10.051, 20.614], [-0.531, 7.808, 20.614], [3.372, 10.611, 20.614], [3.93, 6.687, 20.614], [-2.204, 9.49, 20.614], [1.699, 12.293, 20.614], [3.651, 8.649, 22.633], [2.536, 6.407, 22.633], [1.421, 4.165, 22.633], [1.978, 10.331, 22.633], [0.863, 8.089, 22.633], [-0.252, 5.847, 22.633], [0.306, 12.012, 22.633], [-0.81, 9.77, 22.633], [-1.925, 7.528, 22.633]]}, "structure_relaxed_by_DFT": {"cell_angstrom": [[5.018, 5.045, 0.0], [-5.018, 5.045, 0.0], [0.0, 0.0, 28.133]], "elements": ["O", "O", "O", "O", "Hf", "Hf", "Hf", "Hf", "O", "O", "O", "O", "O", "O", "O", "O", "Hf", "Hf", "Hf", "Hf", "O", "O", "O", "O", "O", "O", "O", "O", "Hf", "Hf", "Hf", "Hf", "O", "O", "O", "O", "O", "O", "O", "O", "Hf", "Hf", "Hf", "Hf", "O", "O", "O", "O", "Fe", "Fe", "Fe", "Fe", "Fe", "Fe", "Fe", "Fe", "Fe", "Fe", "Fe", "Fe", "Fe", "Fe", "Fe", "Fe", "Fe", "Fe", "Fe", "Fe", "Fe", "Fe", "Fe", "Fe", "Fe", "Fe", "Fe", "Fe", "Fe", "Fe", "Fe", "Fe", "Fe", "Fe", "Fe", "Fe"], "positions_angstrom": [[0.029, 6.309, 5.5], [0.029, 1.264, 5.5], [2.472, 3.974, 5.725], [-2.546, 3.974, 5.725], [1.206, 2.541, 6.446], [1.206, 7.586, 6.446], [3.811, 5.145, 6.627], [-1.207, 5.145, 6.627], [-2.273, 6.712, 7.285], [2.745, 6.712, 7.285], [0.121, 3.818, 7.59], [0.121, 8.863, 7.59], [0.131, 1.307, 8.073], [0.131, 6.352, 8.073], [2.789, 4.288, 8.456], [-2.229, 4.288, 8.456], [-1.204, 7.609, 9.026], [-1.204, 2.564, 9.026], [1.154, 5.08, 9.335], [-3.864, 5.08, 9.335], [-2.871, 6.874, 9.875], [2.147, 6.874, 9.875], [-0.204, 8.826, 10.414], [-0.204, 3.781, 10.414], [-0.204, 6.303, 10.576], [-0.204, 1.258, 10.576], [2.163, 4.339, 11.112], [-2.861, 4.33, 11.104], [1.144, 2.54, 11.646], [1.154, 7.573, 11.644], [3.838, 5.065, 11.961], [-1.193, 5.088, 11.962], [-2.22, 6.848, 12.553], [2.766, 6.781, 12.58], [0.161, 3.84, 12.901], [0.168, 8.846, 12.942], [0.14, 1.284, 13.274], [0.14, 6.335, 13.335], [2.918, 4.323, 13.811], [-2.167, 4.242, 13.706], [-1.16, 7.638, 14.348], [-1.187, 2.579, 14.31], [1.219, 5.053, 14.528], [-3.82, 5.042, 14.48], [-2.599, 6.483, 15.172], [2.3, 6.703, 15.372], [0.284, 8.615, 15.543], [0.448, 3.338, 15.265], [2.025, 8.346, 16.945], [0.903, 6.048, 17.061], [4.766, 8.884, 16.995], [0.294, 10.034, 17.114], [-0.716, 7.806, 17.102], [3.171, 10.632, 16.9], [3.623, 6.599, 17.017], [-2.422, 9.425, 17.192], [1.419, 12.233, 16.856], [3.399, 8.591, 19.025], [2.302, 6.344, 19.07], [1.15, 4.091, 19.066], [1.756, 10.282, 19.027], [0.644, 8.023, 19.067], [-0.514, 5.779, 19.046], [0.068, 11.954, 19.018], [-1.037, 9.711, 19.106], [-2.184, 7.456, 19.027], [2.019, 8.298, 21.08], [0.904, 6.056, 21.08], [4.807, 8.859, 21.08], [0.347, 9.98, 21.08], [-0.768, 7.738, 21.08], [3.134, 10.541, 21.08], [3.692, 6.617, 21.08], [-2.441, 9.42, 21.08], [1.462, 12.222, 21.08], [3.413, 8.579, 23.099], [2.298, 6.336, 23.099], [1.183, 4.094, 23.099], [1.741, 10.26, 23.099], [0.626, 8.018, 23.099], [-0.49, 5.776, 23.099], [0.068, 11.942, 23.099], [-1.047, 9.7, 23.099], [-2.162, 7.458, 23.099]]}, "run_times": ["search of a film's placings with PET-MAD (84 atoms): 109 s on 16 vCPUs (AMD EPYC).", "r²SCAN+rVV10 relaxation of a slab, 6 runs (36 to 84 atoms): 104 to 2,973 s each on 16 vCPUs (AMD EPYC, Intel Xeon).", "r²SCAN+rVV10 levels of a slab (84 atoms): 198 s on 16 vCPUs (Intel Xeon)."]}